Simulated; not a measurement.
{"formula": "La6PSe3S2", "space_group": "C2/m", "property": "relaxed structure and formation energy", "method": {"name": "r²SCAN+rVV10", "program": "dft", "known_error": "On compounds with a large volume per atom in our tests, it missed measured formation enthalpies by 0.06 eV per atom and volumes by 1.7% on average. Its competing phases and elements may have used one too. Put on one zero, their energies agreed within 0.13 meV per atom in nine of ten, but about one magnetic run in fifty ended in another state."}, "notes": ["A learned potential took the relaxation's first steps, and DFT finished it. No distortion of lower symmetry was looked for, except any that an order of spins or orbitals brings, so the crystal may be unstable against one.", "The hull is built from a list of measured and predicted phases of these elements, in the same method. Most of those were relaxed by a learned potential and then loosely by DFT, which in a few left the potential's cell as it was.", "The states at the Fermi level are averaged over about 0.1 eV.", "A label such as La1 counts that element's sites, in the structure's order.", "The formation energy is relative to double hcp La, black P (measured enthalpies usually start from red P or else from white P, which lies higher), trigonal Se and orthorhombic S₈.", "Our list of phases has no other structure of this formula, so none was compared."], "structure": {"cell": {"a": 18.556, "b": 4.234, "c": 8.519, "beta": 104}, "sites": [["La", "4i", 0.1622, 0, 0.0913], ["La", "4i", 0.1703, 0, 0.5734], ["La", "4i", 0.4965, 0, 0.7601], ["P", "2a", 0, 0, 0], ["Se", "2c", 0, 0, 0.5], ["Se", "4i", 0.3332, 0, 0.1677], ["S", "4i", 0.333, 0, 0.6666]], "relaxed_in": "r²SCAN+rVV10", "before_relaxation": {"source": "a calculated one from the Alexandria database", "space_group": "C2/m", "cell": {"a": 18.593, "b": 4.233, "c": 8.567, "beta": 103.86}, "sites": [["La", "4i", 0.1621, 0, 0.092], ["La", "4i", 0.1702, 0, 0.5731], ["La", "4i", 0.4966, 0, 0.7608], ["P", "2a", 0, 0, 0], ["Se", "2c", 0, 0, 0.5], ["Se", "4i", 0.3332, 0, 0.1676], ["S", "4i", 0.333, 0, 0.6665]]}}, "values": {"formation_energy_eV_per_atom": -2.294, "energy_above_hull_meV_per_atom": 2, "cohesive_energy_eV_per_atom": 5.89, "band_gap_eV": 0.0, "states_at_fermi_level_per_eV_per_atom": 0.48, "unenhanced_sommerfeld_coefficient_mJ_per_K2_per_mol_of_atoms": 1.14, "density_g_per_cm3": 5.96, "volume_Å3_per_atom": 27.06, "magnetic_order": "none", "dimensions_of_bonding": 3, "is_polar": false, "nearest_neighbours_Å": {"La–P": 2.92, "La–S": 2.93, "La–Se": 3.07}, "neighbours": {"La1": "1 P at 2.92 Å, 2 S at 2.94 Å and 3 Se (2 at 3.07 and 1 at 3.08 Å) [LaPS₂Se₃ octahedron]", "La2": "3 S at 2.93 Å and 3 Se at 3.07 Å [LaS₃Se₃ octahedron]", "La3": "2 P at 2.93 Å, 1 S at 2.94 Å and 3 Se (1 at 3.07 and 2 at 3.08 Å) [LaP₂SSe₃ octahedron]", "P": "6 La (2 at 2.92 and 4 at 2.93 Å)", "Se1 and Se2": "6 La at 3.07 to 3.08 Å", "S": "6 La (3 at 2.93 and 3 at 2.94 Å)"}, "lowest_mixture_of_other_formulas": [{"formula": "LaS", "space_group": "Fm-3m", "share_of_atoms": 0.333, "formation_energy_eV_per_atom": -2.466, "structure_is_from": "the Materials Project"}, {"formula": "La6PSe5", "space_group": "C2/m", "share_of_atoms": 0.333, "formation_energy_eV_per_atom": -2.236, "structure_is_from": "Alexandria"}, {"formula": "La3PSe2", "space_group": "C2/m", "share_of_atoms": 0.333, "formation_energy_eV_per_atom": -2.187, "structure_is_by_analogy": true}], "energy_above_that_mixture_meV_per_atom": 2}, "notes_on_the_results": {"notes": ["Through its 1 P, 3 Se and 2 S, La1 shares edges with 12 La, and corners with 6 La (La–P/S/Se–La 179 to 180°). Through its 3 Se and 3 S, La2 shares edges with 12 La, and corners with 6 La (La–S/Se–La 179 to 180°). Through its 2 P, 3 Se and 1 S, La3 shares edges with 12 La, and corners with 6 La (La–P/S/Se–La 179 to 180°).", "No lower state came from starting with parallel spins."]}, "run_times": {"relaxation_and_ground_state": ["The learned potential PET-MAD, first guess at the structure, which DFT may not use (12 atoms): 10 s on 4 vCPUs (AMD EPYC).", "r²SCAN+rVV10 single point (12 atoms, 36 k-points, spin-polarised): 26 s on 4 vCPUs (Intel Xeon).", "r²SCAN+rVV10 single point, 4 runs (12 atoms): from 10 s (108 k-points, light settings) to 19 s (288 k-points) on 16 vCPUs (AMD EPYC), summing to 55 s.", "r²SCAN+rVV10 relaxation (12 atoms, 135 k-points, 4 steps): 20 s on 16 vCPUs (AMD EPYC).", "r²SCAN+rVV10 single point with band energies (12 atoms, 135 k-points, bands at 225 k-points): 28 s on 16 vCPUs (AMD EPYC).", "Together these used 30 vCPU-minutes."]}}